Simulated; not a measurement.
{"series": "Wet etching of Si(SiH₃)₂(NH₂)–NHSiH₃, with 3 further water molecules", "what_changes": "the etchant", "about": "These values are gathered from the members' own records, and the series may have further members that aren't given here. A pair of members is compared in the methods that have both. The methods disagree on it if two put it in opposite orders, each by more than any stated margin, and it's otherwise too close to tell if one is within that margin. Signs are counted likewise. A percentage is null where the mean size is within the margin. Agreement between methods doesn't show that they're right.", "quantities": [{"quantity": "the free-energy barrier at 25 °C, in kJ/mol, as the largest rise from the separate reactants, their complex or an intermediate", "methods_and_checks": ["Each cluster is a free molecule, whose name gives the bond that breaks after a dash, or as atoms 1 and 2 of its SMILES, and one step's rate isn't a film's etch rate. The functionals' values are def2-TZVPD single points by PySCF 2.15.1, in SMD water unless another continuum is named, on B3LYP-D4's structures, which a learned potential proposed, and with B3LYP-D4's vibrations. Any CCSD(T) is Psi4 1.11's DLPNO, with MP2's correction to the basis limit and ωB97M-V's solvation. The separate reactants are the cluster alone, and the etchant with its waters, each at 1 mol/L but for water, which is pure. Every method's barrier is along the path whose top is the lowest found by ωB97M-V, though it may start from a minimum beside that path, and every method's highest free energy is on that same path, which needn't be the lowest by the other methods. These calculations missed their check against measurements. ωB97M-V's barriers are 13 kJ/mol (17%) off on average for molecules in water, and order 49 of 53 clearly different pairs rightly, but its differences are about as far off as the measured ones are large. Against films' etch rates it's 27 kJ/mol (30%) off for Si, Ge and their compounds, and 44 (54%) too low for metals' oxides. It orders only 24 of 35 clear pairs of films rightly, and wrongly makes nitride faster than silica in dilute HF, and Ge slower than Si in H₂O₂.", {"for": ["OH⁻", "H₃O⁺ (hydrolysis)", "water, helped by H₃PO₄"], "about": "Water's own path also runs in such a bath, so a barrier above water's doesn't mean that this etchant slows the step."}, {"for": ["HF with H₃O⁺"], "about": "The etchant's parts start together, and the cost of bringing them together from a dilute bath is left out."}]}, {"quantity": "the path's highest free energy above the separate reactants at 25 °C, in kJ/mol", "methods_and_checks": ["Each cluster is a free molecule, whose name gives the bond that breaks after a dash, or as atoms 1 and 2 of its SMILES, and one step's rate isn't a film's etch rate. The functionals' values are def2-TZVPD single points by PySCF 2.15.1, in SMD water unless another continuum is named, on B3LYP-D4's structures, which a learned potential proposed, and with B3LYP-D4's vibrations. Any CCSD(T) is Psi4 1.11's DLPNO, with MP2's correction to the basis limit and ωB97M-V's solvation. The separate reactants are the cluster alone, and the etchant with its waters, each at 1 mol/L but for water, which is pure. Every method's barrier is along the path whose top is the lowest found by ωB97M-V, though it may start from a minimum beside that path, and every method's highest free energy is on that same path, which needn't be the lowest by the other methods. These calculations missed their check against measurements. ωB97M-V's barriers are 13 kJ/mol (17%) off on average for molecules in water, and order 49 of 53 clearly different pairs rightly, but its differences are about as far off as the measured ones are large. Against films' etch rates it's 27 kJ/mol (30%) off for Si, Ge and their compounds, and 44 (54%) too low for metals' oxides. It orders only 24 of 35 clear pairs of films rightly, and wrongly makes nitride faster than silica in dilute HF, and Ge slower than Si in H₂O₂.", {"for": ["OH⁻", "H₃O⁺ (hydrolysis)", "water, helped by H₃PO₄"], "about": "Water's own path also runs in such a bath, so a barrier above water's doesn't mean that this etchant slows the step."}, {"for": ["HF with H₃O⁺"], "about": "The etchant's parts start together, and the cost of bringing them together from a dilute bath is left out."}], "members": [{"member": "water", "ωB97M-V": 77.8, "PBE0-D3(BJ)": 70.7, "r²SCAN-D4": 64.0, "LC-ωPBE-D3(BJ)": 72.5, "ωB97M-V in C-PCM": 84.6}, {"member": "OH⁻", "ωB97M-V": 54.0, "PBE0-D3(BJ)": 60.5, "r²SCAN-D4": 47.1, "LC-ωPBE-D3(BJ)": 66.1, "ωB97M-V in C-PCM": 48.3}, {"member": "H₃O⁺ (hydrolysis)", "ωB97M-V": 23.5, "PBE0-D3(BJ)": 17.0, "r²SCAN-D4": 12.6, "LC-ωPBE-D3(BJ)": 19.3, "ωB97M-V in C-PCM": 24.4}, {"member": "HF", "ωB97M-V": 39.0, "PBE0-D3(BJ)": 35.9, "r²SCAN-D4": 28.6, "LC-ωPBE-D3(BJ)": 35.3, "ωB97M-V in C-PCM": 41.7}, {"member": "F⁻", "ωB97M-V": 77.9, "PBE0-D3(BJ)": 83.2, "r²SCAN-D4": 70.7, "LC-ωPBE-D3(BJ)": 88.2, "ωB97M-V in C-PCM": 81.3}, {"member": "HF₂⁻", "ωB97M-V": 37.7, "PBE0-D3(BJ)": 49.2, "r²SCAN-D4": 33.8, "LC-ωPBE-D3(BJ)": 50.3, "ωB97M-V in C-PCM": 49.2}, {"member": "HF with H₃O⁺", "ωB97M-V": -15.7, "PBE0-D3(BJ)": -6.9, "r²SCAN-D4": -9.8, "LC-ωPBE-D3(BJ)": -14.5, "ωB97M-V in C-PCM": -17.6}, {"member": "H₃PO₄", "ωB97M-V": 19.1, "PBE0-D3(BJ)": 16.3, "r²SCAN-D4": 15.4, "LC-ωPBE-D3(BJ)": 15.2, "ωB97M-V in C-PCM": 27.7}, {"member": "water, helped by H₃PO₄", "ωB97M-V": 18.8, "PBE0-D3(BJ)": 16.5, "r²SCAN-D4": 16.6, "LC-ωPBE-D3(BJ)": 13.6, "ωB97M-V in C-PCM": 30.8}], "agreement": {"margin": 4.0, "all methods": {"on_each_member's_sign": {"agree": 9, "disagree": 0}, "on_each_pair's_order": {"agree": 30, "disagree": 1, "too_close_to_tell": 5}}, "PBE0-D3(BJ) against ωB97M-V": {"on_each_member's_sign": {"agree": 9, "disagree": 0}, "on_each_pair's_order": {"agree": 31, "disagree": 0, "too_close_to_tell": 5}, "mean_difference": 1.14, "mean_absolute_difference_as_percent_of_the_mean_size": 14.8, "mean_absolute_difference_in_changes_between_members_as_percent_of_their_mean_size": 23.2}, "r²SCAN-D4 against ωB97M-V": {"on_each_member's_sign": {"agree": 9, "disagree": 0}, "on_each_pair's_order": {"agree": 31, "disagree": 0, "too_close_to_tell": 5}, "mean_difference": -5.9, "mean_absolute_difference_as_percent_of_the_mean_size": 17.9, "mean_absolute_difference_in_changes_between_members_as_percent_of_their_mean_size": 19.1}, "LC-ωPBE-D3(BJ) against ωB97M-V": {"on_each_member's_sign": {"agree": 9, "disagree": 0}, "on_each_pair's_order": {"agree": 33, "disagree": 0, "too_close_to_tell": 3}, "mean_difference": 1.54, "mean_absolute_difference_as_percent_of_the_mean_size": 16.1, "mean_absolute_difference_in_changes_between_members_as_percent_of_their_mean_size": 24.8}, "ωB97M-V in C-PCM against ωB97M-V": {"on_each_member's_sign": {"agree": 9, "disagree": 0}, "on_each_pair's_order": {"agree": 30, "disagree": 1, "too_close_to_tell": 5}, "mean_difference": 4.26, "mean_absolute_difference_as_percent_of_the_mean_size": 14.7, "mean_absolute_difference_in_changes_between_members_as_percent_of_their_mean_size": 20.5}}}, {"quantity": "the free energy of the whole reaction with the neutral reagent, between separate molecules with no explicit water at 25 °C, in kJ/mol", "methods_and_checks": ["Each cluster is a free molecule, whose name gives the bond that breaks after a dash, or as atoms 1 and 2 of its SMILES, and one step's rate isn't a film's etch rate. The functionals' values are def2-TZVPD single points by PySCF 2.15.1, in SMD water unless another continuum is named, on B3LYP-D4's structures, which a learned potential proposed, and with B3LYP-D4's vibrations. Any CCSD(T) is Psi4 1.11's DLPNO, with MP2's correction to the basis limit and ωB97M-V's solvation. The separate reactants are the cluster alone, and the etchant with its waters, each at 1 mol/L but for water, which is pure.", "Against eight measured equilibria, ωB97M-V's net reactions are 28 kJ/mol (109%) too favourable for the four in which HF replaces a borate's OH, and 6 (47%) off on average for the rest.", {"for": ["HF"], "about": "Against the NBS tables (Wagman et al., J. Phys. Chem. Ref. Data 11, Suppl. 2, 1982), ωB97M-V in SMD hydrates a lone HF 14 kJ/mol (43%) too weakly, and a water 4 kJ/mol (16%) too strongly, which by itself makes the side with HF too high."}], "members": [{"member": "water", "ωB97M-V": -35.7, "PBE0-D3(BJ)": -31.1, "r²SCAN-D4": -38.2, "LC-ωPBE-D3(BJ)": -29.9, "CCSD(T)": -33.0, "ωB97M-V in C-PCM": -40.4}, {"member": "HF", "ωB97M-V": -75.0, "PBE0-D3(BJ)": -68.1, "r²SCAN-D4": -78.8, "LC-ωPBE-D3(BJ)": -68.0, "CCSD(T)": -71.4, "ωB97M-V in C-PCM": -76.7}, {"member": "H₃PO₄", "note": "The form of N[Si]([SiH3])([SiH3])OP(=O)(O)O that is used has NH₃(Si) and O(P) in place of the named form's NH₂(Si) and OH(P), since none was found that is clearly lower by ωB97M-V.", "ωB97M-V": -44.1, "PBE0-D3(BJ)": -43.7, "r²SCAN-D4": -48.3, "LC-ωPBE-D3(BJ)": -45.6, "CCSD(T)": -43.4, "ωB97M-V in C-PCM": -37.3}], "agreement": {"margin": 4.0, "all methods": {"on_each_member's_sign": {"agree": 3, "disagree": 0}, "on_each_pair's_order": {"agree": 2, "disagree": 0, "too_close_to_tell": 1}}, "PBE0-D3(BJ) against ωB97M-V": {"on_each_member's_sign": {"agree": 3, "disagree": 0}, "on_each_pair's_order": {"agree": 3, "disagree": 0}, "mean_difference": 3.97, "mean_absolute_difference_as_percent_of_the_mean_size": 7.7, "mean_absolute_difference_in_changes_between_members_as_percent_of_their_mean_size": 16.5}, "r²SCAN-D4 against ωB97M-V": {"on_each_member's_sign": {"agree": 3, "disagree": 0}, "on_each_pair's_order": {"agree": 3, "disagree": 0}, "mean_difference": -3.5, "mean_absolute_difference_as_percent_of_the_mean_size": 6.8, "mean_absolute_difference_in_changes_between_members_as_percent_of_their_mean_size": 4.3}, "LC-ωPBE-D3(BJ) against ωB97M-V": {"on_each_member's_sign": {"agree": 3, "disagree": 0}, "on_each_pair's_order": {"agree": 3, "disagree": 0}, "mean_difference": 3.77, "mean_absolute_difference_as_percent_of_the_mean_size": 9.2, "mean_absolute_difference_in_changes_between_members_as_percent_of_their_mean_size": 21.6}, "CCSD(T) against ωB97M-V": {"on_each_member's_sign": {"agree": 3, "disagree": 0}, "on_each_pair's_order": {"agree": 3, "disagree": 0}, "mean_difference": 2.33, "mean_absolute_difference_as_percent_of_the_mean_size": 4.5, "mean_absolute_difference_in_changes_between_members_as_percent_of_their_mean_size": 7.4}, "ωB97M-V in C-PCM against ωB97M-V": {"on_each_member's_sign": {"agree": 3, "disagree": 0}, "on_each_pair's_order": {"agree": 2, "disagree": 0, "too_close_to_tell": 1}, "mean_difference": 0.133, "mean_absolute_difference_as_percent_of_the_mean_size": 8.5, "mean_absolute_difference_in_changes_between_members_as_percent_of_their_mean_size": 29.3}}}]}